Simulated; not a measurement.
{"formula": "BaZnTiSe4", "space_group": "P4/nbm", "property": "relaxed structure and formation energy", "method": {"name": "r²SCAN+rVV10", "program": "dft", "known_error": "On compounds with a large volume per atom in our tests, it missed measured formation enthalpies by 0.06 eV per atom and volumes by 1.7% on average. Its competing phases and elements may have used any of our builds. Put on one zero, their energies agreed within 0.13 meV per atom in nine of ten, but about one magnetic run in fifty ended in another state."}, "notes": ["A learned potential took the relaxation's first steps, and DFT finished it. No distortion of lower symmetry was looked for, except any that an order of spins or orbitals brings, so the crystal may be unstable against one.", "The hull is built from a list of measured and predicted phases of these elements, in the same method. Most of those were relaxed by a learned potential and then loosely by DFT, which in a few left the potential's cell as it was.", "In our tests the cohesive energies of 22 transition metals missed by 0.4 eV per atom on average, and a compound carries its elements' errors in proportion.", "The formation energy is relative to bcc Ba, hcp Zn, ω-Ti (lower in r²SCAN+rVV10 than its usual form) and trigonal Se.", "Our list of phases has no other structure of this formula, so none was compared.", "The gap in r²SCAN+rVV10 is typically 20 to 30% too narrow, by our tests."], "structure": {"origin_choice": 2, "cell": {"a": 8.209, "c": 6.042}, "sites": [["Ba", "2a", 0.25, 0.25, 0], ["Zn", "2d", 0.75, 0.25, 0.5], ["Ti", "2c", 0.75, 0.25, 0], ["Se", "8m", 0.0866, 0.9134, 0.2422]], "relaxed_in": "r²SCAN+rVV10", "before_relaxation": {"source": "a calculated one, made by putting other elements into a structure from the Materials Project or the Crystallography Open Database and relaxing it with the learned potential PET-OMat", "space_group": "P4/nbm", "origin_choice": 2, "cell": {"a": 8.364, "c": 6.088}, "sites": [["Ba", "2a", 0.25, 0.25, 0], ["Zn", "2d", 0.75, 0.25, 0.5], ["Ti", "2c", 0.75, 0.25, 0], ["Se", "8m", 0.0877, 0.9123, 0.2395]]}}, "values": {"formation_energy_eV_per_atom": -1.455, "energy_above_hull_meV_per_atom": 47, "cohesive_energy_eV_per_atom": 4.26, "band_gap_eV": 1.94, "gap_is_direct": false, "least_direct_gap_eV": 2.23, "density_g_per_cm3": 4.62, "volume_Å3_per_atom": 29.08, "magnetic_order": "none", "dimensions_of_bonding": 3, "is_polar": false, "nearest_neighbours_Å": {"Ti–Se": 2.4, "Zn–Se": 2.45, "Ba–Se": 3.4}, "neighbours": {"Ba": "8 Se at 3.40 Å", "Zn": "4 Se at 2.45 Å and 2 Ti at 3.02 Å [ZnSe₄ tetrahedron, angles 101 to 114°]", "Ti": "4 Se at 2.40 Å and 2 Zn at 3.02 Å [TiSe₄ tetrahedron, angles 105 to 112°]", "Se": "1 Ti at 2.40 Å, 1 Zn at 2.45 Å (Ti–Se–Zn 77°) and 2 Ba at 3.40 Å"}, "lowest_mixture_of_other_formulas": [{"formula": "Ba2TiSe4", "space_group": "P2_1/m", "share_of_atoms": 0.5, "formation_energy_eV_per_atom": -1.971, "structure_is_from": "Alexandria"}, {"formula": "ZnSe", "space_group": "F-43m", "share_of_atoms": 0.286, "formation_energy_eV_per_atom": -0.828, "structure_is_from": "the Materials Project"}, {"formula": "TiSe2", "space_group": "P-3m1", "share_of_atoms": 0.214, "formation_energy_eV_per_atom": -1.304, "structure_is_from": "the Materials Project"}], "energy_above_that_mixture_meV_per_atom": 47}, "notes_on_the_results": {"notes": ["Through its 8 Se, Ba shares edges with 4 Ba and 4 Ti, and corners with 8 Zn. Through its 4 Se, Zn shares edges with 2 Ti, and corners with 8 Ba. Through its 4 Se, Ti shares edges with 4 Ba and 2 Zn.", "No moments survive from a start with parallel spins.", "The band gap is indirect, from A to Γ. The least direct gap lies at Γ."]}, "run_times": {"relaxation_and_ground_state": ["The learned potential PET-MAD, first guess at the structure, which DFT may not use (14 atoms): 12 s on 4 vCPUs (Intel Xeon).", "r²SCAN+rVV10 single point, 2 runs (14 atoms): 28 s (96 k-points) and 35 s (24 k-points, spin-polarised) on 4 vCPUs (AMD EPYC).", "r²SCAN+rVV10 relaxation (14 atoms, 24 k-points, 5 steps): 24 s on 4 vCPUs (AMD EPYC).", "r²SCAN+rVV10 single point with band energies, 2 runs (14 atoms, 24 k-points): 10 s (bands at 28 k-points) and 16 s (bands at 59 k-points) on 16 vCPUs (AMD EPYC).", "Together these used 14 vCPU-minutes."]}}